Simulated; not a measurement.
{"formula": "ScV2O6", "space_group": "Cm", "property": "electronic permittivity and Born charges", "method": {"name": "HSE06 perturbation theory, with the ions held, on the structure from r²SCAN+U (U = 1 eV on V), in its magnetic order", "program": "dft", "known_error": "In our tests of HSE06 on 15 magnetic insulators, beside four in which it gave no value or didn't finish, the electronic permittivity was typically 6% from the measured one, and no crystal's mean error was much over 10%, except in two compounds of Eu, whose values were 20 and 51% too high."}, "notes": ["The indices and the reflectance, at normal incidence, hold well below the gap and above the vibrations, and the polarisability is by Clausius and Mossotti's relation. A single permittivity is a mean over directions, and the single index and the reflectance follow from the mean electronic permittivity. The principal indices are listed lowest first, and the birefringence is their spread.", "Tensors have x along a and y in the plane of a and b, and a Born tensor is that of the atom at its site's listed position, with a row for each direction of the field. An element's sites are numbered in the structure's order.", "The structure's stability wasn't tested in HSE06.", "The remaining notes are on the crystal's structure and ground state.", "r²SCAN+U can choose the wrong magnetic order, or give one to a crystal that really has none.", "A U can give moments to a compound with one d electron that really has none, as it does the metal SrVO₃, and VO₂, whose ions really pair."], "caution": "Some of these results are doubtful; see the notes after them.", "values": {"electronic_permittivity": 4.1, "refractive_index": 2.02, "principal_refractive_indices": [1.965, 2.031, 2.076], "birefringence": 0.111, "reflectance_below_the_gap": 0.115, "electronic_polarisability_Å3_per_formula_unit": 14.6, "electronic_permittivity_tensor": [[3.86, 0, -0.01], [0, 4.31, 0], [-0.01, 0, 4.12]], "born_charges_e": [{"site": "Sc", "mean": 4.67, "tensor": [[4.99, 0, -1.15], [0, 4.45, 0], [0.17, 0, 4.56]]}, {"site": "V1", "mean": 4.78, "tensor": [[3.8, 0, 0.51], [0, 6.11, 0], [0.27, 0, 4.42]]}, {"site": "V2", "mean": 3.78, "tensor": [[3.8, 0, 0.15], [0, 3.86, 0], [-0.57, 0, 3.68]]}, {"site": "O1", "mean": -1.79, "tensor": [[-3.14, 0, 1.5], [0, -0.73, 0], [1.35, 0, -1.5]]}, {"site": "O2", "mean": -2.17, "tensor": [[-0.67, 0, -0.04], [0, -3.57, 0], [0.09, 0, -2.27]]}, {"site": "O3", "mean": -2.29, "tensor": [[-2.29, 0, -1.48], [0, -1.9, 0], [-1.86, 0, -2.68]]}, {"site": "O4", "mean": -2.49, "tensor": [[-2.36, 0, -1.16], [0, -2.66, 0], [-1.27, 0, -2.45]]}, {"site": "O5", "mean": -2.39, "tensor": [[-0.49, 0, 0.08], [0, -4.76, 0], [0.22, 0, -1.92]]}, {"site": "O6", "mean": -2.1, "tensor": [[-3.64, 0, 1.59], [0, -0.8, 0], [1.6, 0, -1.84]]}]}, "structure": {"cell": {"a": 10.081, "b": 3.49, "c": 6.942, "beta": 100.02}, "sites": [["Sc", "2a", 0, 0, 0], ["V", "2a", 0.2388, 0, 0.6653], ["V", "2a", 0.7427, 0, 0.3027], ["O", "2a", 0.0961, 0, 0.7479], ["O", "2a", 0.196, 0, 0.3746], ["O", "2a", 0.3691, 0, 0.8595], ["O", "2a", 0.6008, 0, 0.0916], ["O", "2a", 0.7717, 0, 0.5945], ["O", "2a", 0.8867, 0, 0.2185]], "relaxed_in": "r²SCAN+U (U = 1 eV on V)", "starting_structure": "a calculated one from the Alexandria database"}, "ground_state": {"method": "r²SCAN+U", "program": "dft", "energy_above_hull_meV_per_atom": 54, "magnetic_order": "ferromagnetic", "kind_of_order_is_decided_in_this_method": false}, "notes_on_the_results": {"notes": ["Where the gap without exact exchange is narrow or closed, as it is here, HSE06's electronic permittivity can be far off.", "The remaining notes are on the crystal's structure and ground state.", "The magnetic order is undecided, since the lowest states are too close to rank with confidence."]}, "run_times": {"this_property": ["HSE06 single point (9 atoms, 80 k-points, spin-polarised): 31 min on 16 vCPUs (Intel Xeon).", "HSE06 DFPT permittivity and Born charges with their ground state (9 atoms, 80 k-points, spin-polarised): 3.9 h on 32 vCPUs (AMD EPYC).", "Together these used 133 vCPU-hours."]}}